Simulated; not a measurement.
{"formula": "Rb2CdH4", "space_group": "Pnma", "property": "refractive index and optical absorption", "method": {"name": "r²SCAN by independent particles, moved to HSE06's gap, without excitons, local fields, phonons or spin–orbit coupling", "program": "dft", "known_error": "In our tests on 54 crystals with direct gaps over 1.2 eV, it missed the refractive index measured below the gap by 3% on average, while Abbe numbers were about a quarter too high, and absorption near the edge was often only half the measured."}, "notes": ["Coordinates of k are in the reciprocal axes of the conventional cell.", "The remaining notes are on the crystal's structure and ground state.", "The gap in r²SCAN is typically 20 to 30% too narrow, by our tests."], "values": {"refractive_index_at_long_wavelengths": 1.72, "electronic_permittivity": 2.96, "refractive_index_at_589_nm": 1.77, "refractive_index_at_589_nm_by_polarisation": {"along a": 1.77, "along b": 1.77, "along c": 1.76}, "birefringence_at_long_wavelengths": 0.004, "birefringence_at_589_nm": 0.005, "abbe_number": 22, "onset_of_direct_absorption_at_1_per_μm_eV": 5.05, "onset_above_band_gap_eV": 0.18, "onset_of_direct_absorption_at_10_per_μm_eV": 5.25, "direct_absorption_at_589_nm_per_μm": 0, "efficiency_of_an_ideal_solar_cell_0.5_μm_thick_by_direct_absorption_percent": 0.0}, "structure": {"cell": {"a": 8.321, "b": 6.248, "c": 11.015}, "sites": [["Rb", "4c", 0.0155, 0.25, 0.1899], ["Rb", "4c", 0.3381, 0.25, 0.9084], ["Cd", "4c", 0.2646, 0.25, 0.5811], ["H", "4c", 0.193, 0.25, 0.4232], ["H", "4c", 0.4828, 0.25, 0.59], ["H", "8d", 0.1835, 0.0106, 0.6538]], "relaxed_in": "r²SCAN", "starting_structure": "a guess, made by putting other elements into another crystal's structure, and relaxing or resizing it with learned potentials"}, "ground_state": {"method": "r²SCAN", "program": "dft", "energy_above_hull_meV_per_atom": 0, "magnetic_order": "none"}, "notes_on_the_results": {"notes": ["Every transition is moved up by 0.53 eV, which makes the least direct gap 4.91 eV, as in HSE06. The band gap in HSE06 is 4.87 eV, and without phonons nothing is absorbed between the two.", "The transition across r²SCAN's least direct gap, at a point near k = (0, 0.33, 0), is forbidden or nearly so: its Kane energy 2|p|²/m is under 0.01 eV. The first transition at that point whose mean Kane energy is 1 eV or more lies 0.29 eV higher.", "Some polarisation reaches 1 per μm at 5.04 eV, and at 5.14 eV all of them do, a spread of 0.09 eV. By axis, it is first reached at 5.14 eV along a, 5.05 eV along b and 5.04 eV along c.", "Up to 12 eV, the mean ε₂, smoothed by 0.1 eV, has a peak of 6.6 at 6.0 eV.", "The onsets share the error of HSE06's gap. In our tests on crystals other than halides to which it gave 4 to 6 eV, HSE06 missed 14 measured band gaps by 0.4 eV on average, nearly always too narrow, and 28 edges of absorption by as much, either way."]}, "run_times": {"this_property": ["HSE06 single point with band energies (28 atoms, 12 k-points, bands at 10 k-points): 37 s on 16 vCPUs (Intel Xeon).", "r²SCAN single point with independent-particle optics (28 atoms, 36 k-points, 18-point k-mesh for the optics, 193 bands, k·p interpolation between the k-points): 98 s on 4 vCPUs (Intel Xeon).", "r²SCAN single point with independent-particle optics (28 atoms, 36 k-points, 1 k-point for the optics, 58 empty bands): 42 s on 4 vCPUs (Intel Xeon).", "Together these used 19 vCPU-minutes."]}}